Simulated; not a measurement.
{"formula": "TaSeO5", "space_group": "P1", "property": "band gap", "method": {"name": "HSE06, without phonons or spin–orbit coupling, but for the values that name the coupling", "program": "dft"}, "notes": ["HSE06's band edges were sought on its k-mesh, at points where the ground state's bands lie at or near their edges, and where its own levels pointed to a narrower gap. So a place that symmetry doesn't fix is usually taken from those bands, and is only rough.", "The change that spin–orbit coupling makes to the gap is from HSE06 made self-consistent with it.", "Coordinates of k are in the reciprocal axes of the conventional cell."], "structure": {"cell": {"a": 5.283, "b": 6.853, "c": 7.199, "alpha": 104.32, "beta": 111.78, "gamma": 104.52}, "sites": [["Ta", "1a", 0, 0, 0], ["Ta", "1a", 0.4033, 0.5065, 0.5097], ["Se", "1a", 0.4036, 0.1203, 0.7352], ["Se", "1a", 0.5758, 0.8408, 0.2468], ["O", "1a", 0.1109, 0.5727, 0.5155], ["O", "1a", 0.2239, 0.1607, 0.8874], ["O", "1a", 0.229, 0.2152, 0.2868], ["O", "1a", 0.272, 0.833, 0.0527], ["O", "1a", 0.5104, 0.3721, 0.7348], ["O", "1a", 0.4649, 0.6073, 0.276], ["O", "1a", 0.7304, 0.053, 0.4652], ["O", "1a", 0.7217, 0.1501, 0.9455], ["O", "1a", 0.7427, 0.7656, 0.7288], ["O", "1a", 0.789, 0.8129, 0.1313]], "relaxed_in": "r²SCAN", "starting_structure": "a calculated one from the Alexandria database"}, "values": {"band_gap_eV": 4.75, "gap_type": "indirect", "valence_top_at": "zone-boundary point k = (0.5, 0, −0.5)", "conduction_bottom_at": "near k = (0.01, 0.19, −0.37)", "least_direct_gap_eV": 4.93, "least_direct_gap_at": "near k = (0.05, 0.14, −0.36)", "band_gap_with_spin_orbit_eV": 4.68, "least_direct_gap_with_spin_orbit_eV": 4.86}, "ground_state": {"method": "r²SCAN", "program": "dft", "energy_above_hull_meV_per_atom": 88, "band_gap_eV": 3.66, "band_gap_with_spin_orbit_eV": 3.6, "magnetic_order": "none"}, "notes_on_the_results": {"on_the_method": {"known_error": "In our tests on 35 oxides of early transition metals to which it gave over 4 eV, HSE06's gap was always wider than the measured one, mostly an edge of absorption, by 1.0 eV on average."}}, "run_times": {"this_property": ["HSE06 single point with band energies, 2 runs (14 atoms): 27 s (24 k-points, bands at 2 k-points) and 28 s (36 k-points, bands at 9 k-points) on 16 vCPUs (AMD EPYC).", "HSE06+SOC single point with band energies (14 atoms, 24 k-points, bands at 2 k-points): 2.8 min on 16 vCPUs (AMD EPYC).", "Together these used 60 vCPU-minutes."]}}